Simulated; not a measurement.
{"formula": "RbPd2F5", "space_group": "Imma", "property": "electric field gradients and quadrupole couplings", "method": {"name": "r²SCAN", "program": "dft", "known_error": "In our tests on 74 crystals, none a known magnet or with a U, 83 quadrupole couplings lay typically 10% from the measured ones, but small ones can be far off, and in four salts with nearly degenerate d orbitals Fe's Mössbauer splittings were mostly 1.6 to 3 times too large."}, "notes": ["The gradients are for atoms at rest. Vzz is the tensor's principal value of largest size. A coupling is the size of eQVzz/h, for the isotope's tabulated quadrupole moment Q (Stone, IAEA, INDC(NDS)-0833, 2021). A site's number counts its element's sites in the structure's order.", "The gradients are those of the magnetic state, whose order, uneven filling of the orbitals or slight distortion can give a site a gradient or an asymmetry that the structure's symmetry forbids. Where it makes a site's atoms differ, the largest is given. An NQR line leaves out the hyperfine field of that order, which would split it.", "The remaining notes are on the crystal's structure and ground state.", "r²SCAN can choose the wrong magnetic order, or give one to a crystal that really has none."], "caution": "Some of these results are doubtful; see the notes after them.", "structure": {"cell": {"a": 6.306, "b": 7.747, "c": 10.636}, "sites": [["Rb", "4e", 0, 0.25, 0.6007], ["Pd", "4a", 0, 0, 0], ["Pd", "4c", 0.25, 0.25, 0.25], ["F", "4e", 0, 0.25, 0.9098], ["F", "16j", 0.2341, 0.0705, 0.381]], "relaxed_in": "r²SCAN", "starting_structure": "a calculated one from the Materials Project"}, "values": {"sites": {"Rb": {"Vzz_1e21_V_per_m2": -3.37, "asymmetry": 0.75, "Vzz_axis": "along b", "isotope": "87Rb", "quadrupole_coupling_size_MHz": 10.9, "highest_NQR_line_MHz": 5.92}, "Pd1": {"Vzz_1e21_V_per_m2": null}, "Pd2": {"Vzz_1e21_V_per_m2": null}, "F1": {"Vzz_1e21_V_per_m2": 10.7, "asymmetry": 0.47}, "F2": {"Vzz_1e21_V_per_m2": 13.7, "asymmetry": 0.59}}}, "ground_state": {"method": "r²SCAN", "program": "dft", "energy_above_hull_meV_per_atom": 4, "magnetic_order": "antiferromagnetic"}, "notes_on_the_results": {"notes": ["In 10²¹ V/m², Vzz comes out as −4.12 (asymmetry 0.21) at Pd1 and −26.5 (asymmetry 0.00) at Pd2. That isn't given as a value, since it's what is left of large parts that cancel, on which our codes have disagreed.", "The remaining notes are on the crystal's structure and ground state.", "Without a U, the gap in r²SCAN of a compound with moments on an open d shell can be several times too narrow."]}, "run_times": {"this_property": ["r²SCAN single point with electric field gradients (16 atoms, 144 k-points, spin-polarised): 22 s on 16 vCPUs (AMD EPYC)."]}}